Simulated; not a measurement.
{"formula": "Ba7InBi2O2", "space_group": "I4/mmm", "property": "electric field gradients and quadrupole couplings", "method": {"name": "r²SCAN+rVV10", "program": "dft", "known_error": "In our tests on 74 crystals, none a known magnet or with a U, 83 quadrupole couplings lay typically 10% from the measured ones, but small ones can be far off, and in four salts with nearly degenerate d orbitals Fe's Mössbauer splittings were mostly 1.6 to 3 times too large."}, "notes": ["The gradients are for atoms at rest. Vzz is the tensor's principal value of largest size. A coupling is the size of eQVzz/h, for the isotope's tabulated quadrupole moment Q (Stone, IAEA, INDC(NDS)-0833, 2021, and for Bi arXiv:2503.19488). A site's number counts its element's sites in the structure's order. The gradients are calculated with harder PAW data than usual, which can change the gradients at elements other than Bi by about a tenth.", "Spin–orbit coupling is left out, which can move the gradients at and beside In and Bi. In our tests it moved some heavy elements' by next to nothing, and Bi's in Bi₂Se₃ by over half.", "At Ba1, Ba2, Ba3, In and O, a coarser mesh of k-points may change the gradient by up to a quarter, or by 0.04 × 10²¹ V/m² where it is small.", "The gradients are those of the magnetic state, whose order, uneven filling of the orbitals or slight distortion can give a site a gradient or an asymmetry that the structure's symmetry forbids. Where it makes a site's atoms differ, the largest is given. An NQR line leaves out the hyperfine field of that order, which would split it.", "The remaining notes are on the crystal's structure and ground state.", "r²SCAN+rVV10 can give a metal moments that are too large, or that the real one lacks, and can choose the wrong order."], "caution": "Some of these results are doubtful; see the notes after them.", "structure": {"cell": {"a": 5.342, "c": 29.72}, "sites": [["Ba", "2a", 0, 0, 0], ["Ba", "4e", 0, 0, 0.1999], ["Ba", "8g", 0, 0.5, 0.0961], ["In", "2b", 0, 0, 0.5], ["Bi", "4e", 0, 0, 0.3192], ["O", "4e", 0, 0, 0.096]], "relaxed_in": "r²SCAN+rVV10", "starting_structure": "a calculated one from the Alexandria database"}, "values": {"sites": {"Ba1": {"Vzz_1e21_V_per_m2": -5.55, "asymmetry": 0.81, "isotope": "137Ba", "quadrupole_coupling_size_MHz": 31.7, "highest_NQR_line_MHz": 17.5}, "Ba2": {"Vzz_1e21_V_per_m2": -2.39, "asymmetry": 0.36, "isotope": "137Ba", "quadrupole_coupling_size_MHz": 13.6, "highest_NQR_line_MHz": 6.97}, "Ba3": {"Vzz_1e21_V_per_m2": -16.8, "asymmetry": 0.23, "isotope": "137Ba", "quadrupole_coupling_size_MHz": 96.0, "highest_NQR_line_MHz": 48.4}, "In": {"Vzz_1e21_V_per_m2": -12.2, "asymmetry": 0.64, "isotope": "115In", "quadrupole_coupling_size_MHz": 227, "highest_NQR_line_MHz": 36.6}, "Bi": {"Vzz_1e21_V_per_m2": -11.9, "asymmetry": 0.17, "Vzz_axis": "along c (towards a neighbouring Ba)", "isotope": "209Bi", "quadrupole_coupling_size_MHz": 122, "highest_NQR_line_MHz": 20.2}, "O": {"Vzz_1e21_V_per_m2": 3.37, "asymmetry": 0.01, "isotope": "17O", "quadrupole_coupling_size_MHz": 2.09, "highest_NQR_line_MHz": 0.626}}}, "ground_state": {"method": "r²SCAN+rVV10", "program": "dft", "energy_above_hull_meV_per_atom": 13, "magnetic_order": "antiferromagnetic"}, "notes_on_the_results": {"notes": ["By Löwdin's projections, Bi's p orbital along the axis of Vzz holds 1.33 electrons, and the two across it 1.31 each on average. These counts move charge from anions to cations, so they compare only between sites with like neighbours, and to about 0.03 electron. In our tests an imbalance of under 0.2 electron followed the gradient poorly.", "Where the asymmetry is near 1, Vzz's sign and axis say little.", "The remaining notes are on the crystal's structure and ground state.", "In its magnetic order, a distortion strains the crystal by up to 0.4% and shifts atoms by up to 0.04 Å, which is averaged out in the structure that is given.", "The ground state's bands, in r²SCAN+rVV10, touch or overlap only slightly, and that functional can close a real gap.", "Spin–orbit coupling takes the ground state's density of states at the Fermi level from 0.12 to 0.16 per eV per atom."]}, "run_times": {"this_property": ["r²SCAN+rVV10 single point with electric field gradients, 2 runs (48 atoms, spin-polarised, 800 eV cutoff): 7.9 min (40 k-points) and 16 min (80 k-points) on 32 vCPUs.", "r²SCAN+rVV10 single point, with its SCF unconverged (48 atoms, 144 k-points, spin-polarised): 1.8 h on 16 vCPUs (AMD EPYC).", "r²SCAN+rVV10 single point (48 atoms, 144 k-points, spin-polarised): 48 min on 32 vCPUs (Intel Xeon).", "Together these used 68 vCPU-hours."]}}